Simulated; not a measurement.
{"formula": "BiScS2", "space_group": "P3m1", "property": "band gap", "method": {"name": "HSE06, without phonons or spin–orbit coupling, but for the values that name the coupling", "program": "dft", "known_error": "In our tests HSE06 closed several narrow gaps, of up to 0.3 eV, and an optical one of 0.75 eV. A zero can also be false where the real crystal has a lower symmetry."}, "notes": ["The calculation keeps the crystal's symmetry, so it could miss a gap that needs orbitals or charges to order, or atoms to pair."], "structure": {"cell": {"a": 3.643, "c": 8.24}, "sites": [["Bi", "1a", 0, 0, 0], ["Sc", "1b", "1/3", "2/3", 0.4976], ["S", "1a", 0, 0, 0.3158], ["S", "1c", "2/3", "1/3", 0.6668]], "relaxed_in": "r²SCAN+rVV10", "starting_structure": "a calculated one from the Alexandria database"}, "values": {"band_gap_eV": 0.0, "band_gap_with_spin_orbit_eV": 0.0}, "ground_state": {"method": "r²SCAN+rVV10", "program": "dft", "energy_above_hull_meV_per_atom": 77, "band_gap_eV": 0.0, "band_gap_with_spin_orbit_eV": 0.0, "magnetic_order": "none"}, "notes_on_the_results": {"notes": ["When HSE06 is made self-consistent with spin–orbit coupling, there is still no gap."]}, "run_times": {"this_property": ["HSE06 single point with band energies (4 atoms, 243 k-points, bands at 3 k-points): 25 s on 16 vCPUs (AMD EPYC).", "r²SCAN+SOC single point with band energies (4 atoms, 324 k-points, with a search for the band edges over many further k-points): 7 s on 16 vCPUs (AMD EPYC).", "HSE06+SOC single point with band energies (4 atoms, 243 k-points, bands at 2 k-points): 2.1 min on 16 vCPUs (AMD EPYC).", "r²SCAN single point, 2 runs (4 atoms): 5 s (144 k-points) and 22 s (2,592 k-points) on 4 vCPUs (Intel Xeon).", "r²SCAN single point with band energies (4 atoms, 605 k-points, bands at 266 k-points): 14 s on 4 vCPUs (Intel Xeon).", "Together these used 45 vCPU-minutes."]}}